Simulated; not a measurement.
{"formula": "EuAl2Ge2", "space_group": "P-3m1", "property": "orbital make-up of the electronic states", "method": {"name": "r²SCAN, with Löwdin's projections of the states", "program": "our DFT code", "known_error": "In our tests on 61 crystals, our DFT code and VASP agreed within 0.05 eV on a centre and 1 point on a share nine times in ten, but another choice of orbitals often changes a share by 10 to 60% of itself, and typically moves a centre by 0.1 eV, or by 0.3 for an early metal's d and 0.7 for a metal's p."}, "notes": ["Our DFT code projects the states on free atoms' orbitals, made orthogonal by Löwdin's method, and our own script averages over energy, so counts and shares are approximate.", "A shell's centre is the mean energy of the middle 80% of its filled states, over all its element's atoms, and its marks are the means around their 10% and 90% points. Its count includes its share of the bonds, so a formally empty shell has one too.", "Energies are from the Fermi level, and states are counted down to −12 eV, or −17 for Eu 5d, Al 3p, Ge 4s and Ge 4p. A shell may have gaps between its marks, so its centre is a mean and needn't be a level. Weight in a distant band can pull a mark far out, and the centre too.", "Densities of states are of both spins, and are converged to about 5%, except beside narrow peaks and in dips. Those at the Fermi level are averaged over about 0.1 eV, so beside a steep edge they take in its tail.", "The rest of the states lies in shells that aren't named, such as most elements' outer s, or in no orbital, as between the atoms. Most metals' empty p shells aren't projected on, so their neighbours' counts and shares take in part of that weight.", "The d shell of Eu is wide enough to take in part of the neighbours' states, so its weight in the filled states and at the Fermi level can be too high.", "These states are calculated without spin–orbit coupling, which would split Eu 4f.", "The remaining notes are on the crystal's structure and ground state.", "r²SCAN puts Eu's filled 4f levels too high, which narrows the gap of a compound of divalent Eu or closes it, and its volume can be 5% too small.", "r²SCAN can choose the wrong magnetic order in a metal."], "caution": "The crystal's structure or ground state is in some doubt; see the notes after the results.", "values": {"filled_shells": {"Eu 5d": {"electrons_per_atom": 1.6, "centre_eV": -3.43, "lower_mark_eV": -9.2, "upper_mark_eV": -0.9}, "Eu 4f": {"electrons_per_atom": 6.9, "centre_eV": -0.32, "lower_mark_eV": -0.4, "upper_mark_eV": -0.2}, "Al 3p": {"electrons_per_atom": 1.8, "centre_eV": -4.6, "lower_mark_eV": -9.8, "upper_mark_eV": -1.7}, "Ge 4s": {"electrons_per_atom": 1.2, "centre_eV": -8.94, "lower_mark_eV": -10.7, "upper_mark_eV": -4.4}, "Ge 4p": {"electrons_per_atom": 3.1, "centre_eV": -2.98, "lower_mark_eV": -5.7, "upper_mark_eV": -1.2}}, "states_at_the_fermi_level_per_eV_per_atom": 0.27, "mean_states_per_eV_per_atom_in_ranges_from_the_fermi_level": {"−1.5 to 0 eV": 1.14, "−0.3 to 0 eV": 1.71, "0 to 0.3 eV": 0.17, "0 to 1.5 eV": 0.28}, "shares_at_the_fermi_level_percent": {"Eu 4f": 54, "Ge 4p": 14, "Eu 5d": 14, "Al 3p": 9, "Ge 4s": 2, "the rest": 7}, "states_at_the_fermi_level_per_eV_per_atom_of_its_element": {"Eu 5d": 0.18, "Eu 4f": 0.72, "Al 3p": 0.057, "Ge 4s": 0.013, "Ge 4p": 0.093}}, "structure": {"cell": {"a": 4.217, "c": 7.186}, "sites": [["Eu", "1a", 0, 0, 0], ["Al", "2d", "1/3", "2/3", 0.3709], ["Ge", "2d", "1/3", "2/3", 0.7339]], "relaxed_in": "r²SCAN", "starting_structure": "a measured one from the Crystallography Open Database"}, "ground_state": {"method": "r²SCAN", "program": "our DFT code", "energy_above_hull_meV_per_atom": 0, "magnetic_order": "ferromagnetic", "kind_of_order_is_decided_in_this_method": false}, "notes_on_the_results": {"notes": ["Within 1.5 eV of the Fermi level the density of states, per eV and atom and averaged over about 0.1 eV, is highest (5.83) at −0.35 eV. It stays above half of that from −0.42 to −0.23 eV. Within 1.5 eV of the Fermi level it is lowest (0.079) at −0.65 eV.", "The remaining notes are on the crystal's structure and ground state.", "The magnetic order is undecided, since the lowest states are too close to rank with confidence."]}, "run_times": {"this_property": ["Our DFT code, r²SCAN single point with density of states (5 atoms, 500 k-points, 2,916-point k-mesh for the density of states, spin-polarised): 18 s on 16 vCPUs (AMD EPYC)."]}}